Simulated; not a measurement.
{"formula": "Sr2ScInS5", "space_group": "Cmc2_1", "property": "dielectric response", "method": {"name": "r²SCAN perturbation theory, at 0 K", "program": "dft", "known_error": "In our tests against measurements, in r²SCAN, electronic permittivities over 5, in transition metals' compounds, were typically 16% too high (12 crystals), and static ones under 20 in those compounds were 13% off (10, mostly measured at room temperature)."}, "notes": ["The indices and the reflectance, at normal incidence, hold well below the gap and above the vibrations, and the polarisability is by Clausius and Mossotti's relation. A single permittivity is a mean over directions, and the single index and the reflectance follow from the mean electronic permittivity. The principal indices are listed lowest first, and the birefringence is their spread.", "Tensors have x along a and y in the plane of a and b, and a Born tensor is that of the atom at its site's listed position, with a row for each direction of the field. An element's sites are numbered in the structure's order.", "The listed frequencies are harmonic, at Γ and transverse, with each degenerate set given once. Stability away from Γ wasn't calculated.", "The static permittivity is for a cell that keeps its shape, so it leaves out any part from a piezoelectric strain.", "The remaining notes are on the crystal's structure and ground state.", "The gap in r²SCAN is typically 20 to 30% too narrow, by our tests."], "caution": "Some of these results are doubtful; see the notes after them.", "structure": {"cell": {"a": 3.955, "b": 17.206, "c": 12.544}, "sites": [["Sr", "4a", 0, 0.1127, 0], ["Sr", "4a", 0, 0.1371, 0.3694], ["Sc", "4a", 0, 0.2164, 0.6573], ["In", "4a", 0, 0.4514, 0.2336], ["S", "4a", 0, 0.0561, 0.6186], ["S", "4a", 0, 0.2847, 0.0225], ["S", "4a", 0, 0.3094, 0.299], ["S", "4a", 0, 0.3599, 0.679], ["S", "4a", 0, 0.4941, 0.9088]], "relaxed_in": "r²SCAN", "starting_structure": "a calculated one from the Alexandria database"}, "values": {"static_permittivity": 16.3, "electronic_permittivity": 5.6, "ionic_permittivity": 10.7, "refractive_index": 2.37, "principal_refractive_indices": [2.335, 2.354, 2.407], "birefringence": 0.072, "reflectance_below_the_gap": 0.165, "electronic_polarisability_Å3_per_formula_unit": 30.8, "static_permittivity_tensor": [[17.2, 0, 0], [0, 16.8, 0], [0, 0, 14.8]], "electronic_permittivity_tensor": [[5.79, 0, 0], [0, 5.54, 0], [0, 0, 5.45]], "born_charges_e": [{"site": "Sr1", "mean": 2.57, "tensor": [[2.3, 0, 0], [0, 2.67, 0.35], [0, 0.33, 2.73]]}, {"site": "Sr2", "mean": 2.63, "tensor": [[2.44, 0, 0], [0, 2.6, -0.4], [0, 0.04, 2.86]]}, {"site": "Sc", "mean": 3.54, "tensor": [[4.58, 0, 0], [0, 3.57, -0.02], [0, -0.08, 2.46]]}, {"site": "In", "mean": 2.86, "tensor": [[2.89, 0, 0], [0, 3.24, 0.07], [0, 0.23, 2.46]]}, {"site": "S1", "mean": -2.12, "tensor": [[-2.51, 0, 0], [0, -2.24, -0.1], [0, 0.05, -1.6]]}, {"site": "S2", "mean": -2.52, "tensor": [[-3.35, 0, 0], [0, -1.72, 0.09], [0, 0, -2.5]]}, {"site": "S3", "mean": -2.43, "tensor": [[-2.63, 0, 0], [0, -2.49, 0], [0, -0.06, -2.16]]}, {"site": "S4", "mean": -2.44, "tensor": [[-1.9, 0, 0], [0, -3.27, -0.08], [0, -0.2, -2.15]]}, {"site": "S5", "mean": -2.09, "tensor": [[-1.81, 0, 0], [0, -2.36, -0.02], [0, 0.08, -2.11]]}], "infrared_active_frequencies_cm-1": [52, 65, 67, 72, 73, 86, 91, 92, 99, 101, 102, 113, 115, 129, 133, 139, 154, 163, 165, 180, 181, 182, 193, 198, 209, 210, 211, 228, 243, 258, 259, 274, 277, 291, 299, 303, 311, 312, 326, 328, 356, 377], "permittivity_that_each_adds": [0.32, 0.5, 0.09, 0.09, 0.01, 0.68, 0.0, 0.07, 0.58, 0.17, 0.03, 0.01, 0.15, 1.04, 0.47, 0.12, 1.46, 0.37, 0.12, 0.06, 0.34, 1.03, 0.04, 0.02, 0.02, 0.56, 0.88, 0.38, 0.13, 0.03, 0.08, 0.08, 0.0, 0.08, 0.04, 0.12, 0.25, 0.01, 0.03, 0.13, 0.08, 0.0], "other_optical_frequencies_cm-1": [52, 71, 85, 105, 151, 172, 179, 211, 329], "highest_polar_longitudinal_frequency_cm-1": 378}, "ground_state": {"method": "r²SCAN", "program": "dft", "energy_above_hull_meV_per_atom": 22, "magnetic_order": "none"}, "notes_on_the_results": {"notes": ["The k-mesh may be coarse for the vibrations. It wasn't refined further, since a small error in their forces would change the static permittivity by under 4%.", "Of the 10.7 that the ions add to the mean permittivity, 1.46 comes from the vibration at 154 cm⁻¹ (kinetic energy 59% S and 39% Sc), 1.04 from that at 129 cm⁻¹ (52% S, 31% Sr and 16% Sc) and 1.03 from that at 182 cm⁻¹ (81% S and 16% Sr). The lowest vibration that adds 0.1 or more is at 52 cm⁻¹ (66% In, 16% Sr and 14% S), and adds 0.32. The polar vibrations' mean frequency, weighted by what each adds and taken over inverse squares, is 120 cm⁻¹.", "The lowest optical vibration's kinetic energy is 66% In, 16% Sr and 14% S, and the highest one's 75% S and 23% In."]}, "run_times": {"this_property": ["r²SCAN DFPT Γ-point phonons, permittivity and Born charges with their ground state (18 atoms, 40 k-points, further k-points of its own for the field's response): 73 s on 16 vCPUs (AMD EPYC)."]}}